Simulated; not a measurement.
{"formula": "ZnSe", "space_group": "Fm-3m", "property": "Seebeck coefficient against doping and temperature", "of": {"carriers": "electrons"}, "method": {"name": "Boltzmann equation at a constant relaxation time, on r²SCAN's bands with spin–orbit coupling", "program": "The DFT code and BoltzTraP2 26.3.1", "known_error": "In our tests on six undoped semimetals at 300 K, it had the wrong sign in four, and missed the measured coefficients by 9 to 177 μV/K. In later tests with the DFT code on ScAs and WSi₂, whose bands overlap by over 1 eV, it had the right signs, and missed their small coefficients by up to 7 μV/K. Our only test on a doped crystal whose bands overlap by over 0.1 eV in r²SCAN was Cu₃SbSe₄, which is really a semiconductor, and there it missed measured coefficients by up to 340 μV/K."}, "notes": ["BoltzTraP2 interpolated the bands from 700 k-points that symmetry leaves distinct, and misses further points near the edges by about 4 meV.", "Each mass is that of one parabolic band with as many electrons and the same conductivity or Seebeck coefficient. Those are of the electrons alone, and count the undoped crystal's own among them.", "While one sign of carrier conducts, the coefficient depends on how the relaxation time changes with energy, and not on its length. The second set of values has scattering in proportion to the density of states, which in doped crystals missed measurements by more, nearly always falling short, and sometimes had the wrong sign. Among undoped semimetals it had the measured sign in CoSi, NbP, NbAs, TaAs and ScAs, but on r²SCAN's bands not in Fe₂VAl.", "Doping only moves the Fermi level in the static crystal's bands, which is crude at 10²¹ per cm³. Phonon drag and polarons are left out, and whether the crystal can be so doped or so heated isn't calculated."], "caution": "Some of these results are doubtful; see the notes after them.", "values": {"net_doping_per_cm3": [1e+18, 1e+19, 1e+20, 1e+21], "seebeck_coefficient_microvolt_per_K": {"300 K": [41, 41, 38, -13], "600 K": [48, 48, 44, -18], "900 K": [46, 45, 41, -16]}, "seebeck_coefficient_with_scattering_by_density_of_states_microvolt_per_K": {"300 K": [-118, -118, -119, -6], "600 K": [-100, -100, -96, -21], "900 K": [-81, -81, -78, -31]}, "conductivity_over_relaxation_time_1e18_per_ohm_m_s": {"300 K": [120, 120, 110, 120], "600 K": [130, 130, 120, 120], "900 K": [140, 140, 130, 130]}, "undoped_seebeck_coefficient_microvolt_per_K": {"300 K": 41, "600 K": 48, "900 K": 46}, "undoped_seebeck_coefficient_with_scattering_by_density_of_states_microvolt_per_K": {"300 K": -118, "600 K": -100, "900 K": -82}, "undoped_conductivity_over_relaxation_time_1e18_per_ohm_m_s": {"300 K": 120, "600 K": 130, "900 K": 140}, "undoped_carriers_of_each_sign_per_cm3": {"300 K": 6.1e+20, "600 K": 6.8e+20, "900 K": 7.7e+20}, "fermi_level_above_the_conduction_band_bottom_eV": {"300 K": [0.61, 0.61, 0.62, 0.81], "600 K": [0.64, 0.64, 0.65, 0.82], "900 K": [0.68, 0.68, 0.69, 0.85]}, "conductivity_mass_in_electron_masses": {"300 K": [0.22, 0.22, 0.22, 0.24], "600 K": [0.22, 0.22, 0.22, 0.24], "900 K": [0.23, 0.23, 0.23, 0.24]}, "seebeck_mass_in_electron_masses": {"300 K": [0.41, 0.41, 0.41, 0.44], "600 K": [0.42, 0.42, 0.42, 0.44], "900 K": [0.43, 0.43, 0.43, 0.44]}, "highest_power_factor_over_relaxation_time_1e10_W_per_m_K2_s": {"300 K": 2.0, "600 K": 4.0, "900 K": 3.5}, "doping_at_that_power_factor_per_cm3": {"300 K": 1e+21, "600 K": 1e+21, "900 K": 1e+21}, "seebeck_coefficient_at_that_power_factor_microvolt_per_K": {"300 K": -13, "600 K": -18, "900 K": -16}, "overlap_of_these_bands_eV": 0.66}, "structure": {"cell": {"a": 5.316}, "sites": [["Zn", "4a", 0, 0, 0], ["Se", "4b", 0.5, 0.5, 0.5]], "relaxed_in": "r²SCAN", "starting_structure": "a calculated one from the Materials Cloud three-dimensional crystals database, as copied in the data set Massive Atomic Diversity"}, "ground_state": {"method": "r²SCAN", "program": "dft", "energy_above_hull_meV_per_atom": 319, "magnetic_order": "none"}, "notes_on_the_results": {"notes": ["The undoped crystal's own electrons and holes change the coefficient by 10 μV/K or more up to 10²⁰ per cm³ at 300 K, up to 10²⁰ at 600 K and up to 10²¹ at 900 K, and the second set's often at heavier doping and lower temperature too. Those values, of which some even have their sign reversed, hang on the overlap, and on giving electrons and holes the same relaxation time. r²SCAN can close a real gap. HSE06 gives these bands no gap.", "The bands have an overlap of 0.66 eV, against an overlap of 0.66 eV without spin–orbit coupling. A narrow gap or an overlap can change much with the method, and these results with it.", "Within 0.3 eV of their bottom, the conduction bands have minima at X (3 valleys). Valleys with a barrier of under 15 meV between them count as one.", "If the real crystal has a gap, even HSE06 may leave it too narrow or closed, since the structure was relaxed without one, which can move the bonds that set it.", "The undoped values hang on the overlap, and the coefficient above all on the assumption that electrons and holes have the same relaxation time. At 300, 600 and 900 K the two sets disagree even in its sign, so the bands alone don't settle it.", "The highest power factor is sought among the dopings of 10¹⁷ to 10²¹ per cm³ that give the coefficient the carriers' own sign, and leave the Fermi level within 0.5 eV of the overlap. At 300, 600 and 900 K it is still rising at one of those limits. At 300, 600 and 900 K its coefficient is under 100 μV/K in size, so the carriers' own conduction of heat would leave a poor thermoelectric.", "The remaining notes are on the crystal's structure and ground state.", "The crystal lies 319 meV per atom above another structure of this formula, a measured one (COD 9008857) in space group F-43m."]}, "run_times": {"this_property": ["r²SCAN+SOC single point with band energies, 4 runs (2 atoms, 11×11×11 k-mesh): from 9 s (bands at 45 k-points) to 14 s (bands at 256 k-points) on 4 vCPUs (AMD EPYC), summing to 48 s.", "BoltzTraP2, band interpolation and Boltzmann transport (2 atoms, 4 bands, 700 irreducible k-points): 49 s on 4 vCPUs (AMD EPYC).", "BoltzTraP2, band interpolation and search for valleys (2 atoms, 4 bands, 700 irreducible k-points): 51 s on 4 vCPUs (AMD EPYC).", "Together these used 9.9 vCPU-minutes."]}}